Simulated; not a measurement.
{"material": "HfO2 with Nd on 6.25% of the cation sites and compensating vacancies on 1.56% of the O sites, as a (111) film at -2% biaxial strain", "series": ["HfO2 with 2 X on cation sites and 1 anion vacancy, in a cell of 32 formula units, as a (111) film at -2% strain: the element X changes", "Fluorite oxides with 2 Nd on cation sites and 1 anion vacancy, in a cell of 32 formula units, as a (111) film at -2% strain: the host changes", "HfO2 with 2 Nd on cation sites and 1 anion vacancy, in a cell of 32 formula units, as a (111) film: the strain changes"], "method": "Plane-wave PAW DFT in our DFT code, with static nuclei, in a neutral periodic cell of 32 formula units, Hf30Nd2O63. Structures were searched with the learned potential PET-MAD, which also proposed the steps, and relaxed on r²SCAN+rVV10's forces at the k-point (¼, ¼, ¼). Values in r²SCAN, PBEsol and LDA are each relaxed again in that functional, on its own lattice, and HSE06's are single points on the r²SCAN+rVV10 structures. Energies, gaps and charges are taken on four k-points that include Γ, after a search for lower electronic states, which also tries spin in the main method, and in the others if the gap is narrow. A gap is between the last filled and the first empty level there, a defect's included. The smooth cutoff is centred at 570 eV, or 510 eV in HSE06. The film is a bulk cell with no surfaces, whose plane is held at this strain from the same composition's stress-free polar phase (positive is tensile). It can stretch and shear out of that plane. The polar phase's long axis is a, its polar and spacer layers alternate along b, and its polar axis is c. Space groups are those of the pure oxides. The starting state was tested for a plateau by relaxing its atoms further, towards 0.001 eV/Å, and then its cell if they moved, and any fall of over 0.5 meV per formula unit was kept. The reversed states and any minimum on a route weren't tested so. The cations are in one fixed quasi-random arrangement. The 4f shell of Nd is held in the core. Coordinations are Hoppe's effective ones, with their weighted bond lengths. The dopants' and vacancies' sites aren't searched again in the reversed state, so it can differ in energy. Uniform reversal is a climbing elastic band on which the rows of anions along c are held in step, as is the ions' net shift along a and b. The atoms are otherwise free. A barrier is its top over the starting state. That top wasn't tested for a second unstable direction, so a lower way may lie beside it. The polarisation is half the charge that a reversal moves along c, by Berry phases. Those phases, and the images' and the reversed state's energies, are at (¼, ¼, ¼). The steepest slope is the field along c at which the band's own path would run downhill throughout. Nothing is relaxed in a field, so it only estimates the intrinsic coercive field. Real films switch by nuclei and moving walls, at lower fields. The free path holds no atoms, and its barrier depends on the cell's size. It was searched with PET-MAD, on which its way between the saddles rests. The other methods have only the saddle that is highest in the main one.", "known_errors": ["The checks against measurements give mean differences, for r²SCAN+rVV10 unless another method is named. Our marks were set beforehand. A value's is in brackets, and changes between compositions or stresses have to be within 50% of their size, with 80% going the right way.", "The polarisation by the tetragonal route, against spontaneous ones inferred from Y-doped HfO2 films: 12% off on 3 values (mark 20%). This met our marks.", "That polarisation, against √3 times the remanent one of (111) HfO2 films with Ce, Y or Zr: 2.1 times as large on 5 values (mark 20%); the changes are 46% off; 2 of 2 go the right way. This missed our marks. A remanent value counts only the part of a film that is polar and switches.", "The steepest slope of a uniform reversal's energy against its polarisation, on the route where it's least, against the coercive fields along c of (111) HfO2 films with Ce, Y or Zr: 7.7 times as large on 5 values (mark 50%). This missed our marks. Films switch by nuclei and moving walls.", "Barriers have no measured values. Other dopants weren't checked, nor the effects of vacancies or strain.", "VASP's r²SCAN+rVV10 differs by 4% on 22 barriers (of 74 meV per formula unit on average).", "In undoped crystals, on 24 barriers (of 106 meV per formula unit on average), the differences from the RPA are 5% for r²SCAN+rVV10, 7% for r²SCAN, 5% for PBEsol, 9% for LDA and 12% for HSE06.", "The free path is searched twice, the second time harder, and the lower sound one is kept. ", "Our DFT code warns that the Berry phases' mesh is coarse, but 2×2×4 k-points changed 15 polarisations by 0.3% at most.", "Another quasi-random arrangement of the dopants changed 48 uniform barriers by 11% on average, and 37 meV per formula unit at most."], "starting_state": {"r²SCAN+rVV10": {"a_b_c_A": [5.211, 5.016, 5.071], "angles_deg": [88.1, 88.4, 88.5], "volume_per_cation_site_A3": 33.09, "by_element": {"Nd": {"coordination": 6.8, "bond_A": 2.352, "bader_charge_e": 2.21}, "Hf": {"coordination": 6.6, "bond_A": 2.114, "bader_charge_e": 2.72}, "O": {"coordination": 3.3, "bond_A": 2.119, "bader_charge_e": -1.36}}, "mean_anion_shifts_from_fluorite_A": {"tetragonal_along_a": 0.352, "polar_along_c": 0.276, "antipolar_along_c": 0.273}, "mean_stress_in_the_plane_GPa": -7.5}, "gap_eV": {"r²SCAN+rVV10": 4.13, "HSE06": 5.26}}, "uniform_reversal": {"by the tetragonal structure": {"motion": "The threefold oxygens go back through their fluorite sites, and the same layers end polar.", "barrier_meV_per_formula_unit": {"r²SCAN+rVV10": 68.2, "r²SCAN": 65.4, "PBEsol": 60.7, "LDA": 59.8, "HSE06": 57.6}, "polarisation_uC_per_cm2": {"r²SCAN+rVV10": 50.2, "r²SCAN": 48.4, "PBEsol": 50.1, "LDA": 51.9}, "steepest_slope_as_a_field_there_and_back_MV_per_cm": {"r²SCAN+rVV10": [9.7, 8.2], "r²SCAN": [9.2, 8.1], "PBEsol": [8.9, 8.2], "LDA": [9.8, 7.5]}, "reversed_state's_energy_meV_per_formula_unit": {"r²SCAN+rVV10": 43.6, "r²SCAN": 43.5, "PBEsol": 38.7, "LDA": 38.6}, "r²SCAN+rVV10": {"band": "It began as a straight one by the undistorted tetragonal structure, since a band by way of the relaxed tetragonal minimum was higher.", "polarisation_normal_to_the_film_uC_per_cm2": 30.0, "anions'_mean_travel_against_the_cations_A": 0.539, "effective_charge_of_an_anion_over_that_travel_e": -1.95, "images": {"charge_switched_uC_per_cm2": [0.0, 5.9, 12.9, 20.9, 30.1, 40.8, 47.5, 55.8, 66.6, 75.5, 85.6, 93.9, 100.4], "energy_meV_per_formula_unit": [0.0, 5.6, 19.0, 32.1, 39.9, 41.6, 50.4, 56.4, 65.2, 68.3, 62.3, 48.8, 43.6], "largest_force_left_eV_per_A": 0.08}}, "top": {"r²SCAN+rVV10": {"a_b_c_A": [5.234, 5.055, 5.064], "angles_deg": [87.8, 88.2, 87.8], "volume_per_cation_site_A3": 33.43, "by_element": {"Nd": {"coordination": 6.8, "bond_A": 2.325, "bader_charge_e": 2.2}, "Hf": {"coordination": 6.4, "bond_A": 2.115, "bader_charge_e": 2.73}, "O": {"coordination": 3.2, "bond_A": 2.124, "bader_charge_e": -1.37}}, "mean_anion_shifts_from_fluorite_A": {"tetragonal_along_a": 0.291, "polar_along_c": -0.125, "antipolar_along_c": -0.101}, "mean_stress_in_the_plane_GPa": -5.4}, "gap_eV": {"r²SCAN+rVV10": 4.09, "HSE06": 5.2}}}, "with the layers changing roles": {"motion": "The spacer layers turn polar as the polar ones turn into spacers. Halfway is the Pbcn structure, or the tetragonal one where the antipolar shift vanishes.", "barrier_meV_per_formula_unit": {"r²SCAN+rVV10": 64.8, "r²SCAN": 63.8, "PBEsol": 59.0, "LDA": 56.9, "HSE06": 56.5}, "polarisation_uC_per_cm2": {"r²SCAN+rVV10": 52.0, "r²SCAN": 49.9, "PBEsol": 51.8, "LDA": 54.2}, "steepest_slope_as_a_field_there_and_back_MV_per_cm": {"r²SCAN+rVV10": [8.8, 9.7], "r²SCAN": [8.5, 9.0], "PBEsol": [7.9, 8.5], "LDA": [8.4, 8.4]}, "reversed_state's_energy_meV_per_formula_unit": {"r²SCAN+rVV10": 25.6, "r²SCAN": 26.5, "PBEsol": 25.1, "LDA": 25.5}, "antipolar_shift_near_halfway_A": {"r²SCAN+rVV10": 0.04, "r²SCAN": 0.05, "PBEsol": 0.04, "LDA": 0.04}, "r²SCAN+rVV10": {"polarisation_normal_to_the_film_uC_per_cm2": 31.1, "anions'_mean_travel_against_the_cations_A": 0.559, "effective_charge_of_an_anion_over_that_travel_e": -1.95, "images": {"charge_switched_uC_per_cm2": [0.0, 6.7, 12.3, 17.1, 21.9, 28.2, 37.2, 47.5, 58.1, 72.5, 84.3, 94.6, 104.1], "energy_meV_per_formula_unit": [0.0, 6.6, 16.7, 24.5, 31.0, 37.3, 40.9, 47.6, 56.5, 65.0, 56.8, 37.8, 25.6], "largest_force_left_eV_per_A": 0.07}}, "top": {"r²SCAN+rVV10": {"a_b_c_A": [5.209, 5.052, 5.064], "angles_deg": [87.8, 88.5, 88.1], "volume_per_cation_site_A3": 33.26, "by_element": {"Nd": {"coordination": 7.0, "bond_A": 2.338, "bader_charge_e": 2.2}, "Hf": {"coordination": 6.4, "bond_A": 2.116, "bader_charge_e": 2.73}, "O": {"coordination": 3.2, "bond_A": 2.124, "bader_charge_e": -1.37}}, "mean_anion_shifts_from_fluorite_A": {"tetragonal_along_a": 0.277, "polar_along_c": -0.106, "antipolar_along_c": 0.107}, "mean_stress_in_the_plane_GPa": -6.0}, "gap_eV": {"r²SCAN+rVV10": 4.07, "HSE06": 5.17}}}, "across the cation planes": {"motion": "The threefold oxygens go on through a plane of cations, by the Pbcm structure. That moves charge the opposite way to the other two routes.", "barrier_meV_per_formula_unit": {"r²SCAN+rVV10": 142.2, "r²SCAN": 156.0, "PBEsol": 144.3, "LDA": 140.0, "HSE06": 169.8}, "polarisation_uC_per_cm2": {"r²SCAN+rVV10": 65.3, "r²SCAN": 66.9, "PBEsol": 65.9, "LDA": 65.6}, "steepest_slope_as_a_field_there_and_back_MV_per_cm": {"r²SCAN+rVV10": [15.4, 16.4], "r²SCAN": [16.0, 17.4], "PBEsol": [15.4, 16.7], "LDA": [15.8, 17.0]}, "reversed_state's_energy_meV_per_formula_unit": {"r²SCAN+rVV10": 10.2, "r²SCAN": 12.4, "PBEsol": 10.8, "LDA": 9.3}, "r²SCAN+rVV10": {"polarisation_normal_to_the_film_uC_per_cm2": 39.0, "anions'_mean_travel_against_the_cations_A": 0.672, "effective_charge_of_an_anion_over_that_travel_e": -2.04, "images": {"charge_switched_uC_per_cm2": [0.0, 4.1, 14.0, 27.5, 45.8, 66.7, 83.2, 98.7, 112.3, 123.1, 130.7], "energy_meV_per_formula_unit": [0.0, 3.1, 27.3, 69.4, 118.8, 142.3, 128.9, 94.4, 50.8, 19.2, 10.2], "largest_force_left_eV_per_A": 0.04}}, "top": {"r²SCAN+rVV10": {"a_b_c_A": [5.24, 4.965, 4.99], "angles_deg": [89.6, 88.9, 88.7], "volume_per_cation_site_A3": 32.44, "by_element": {"Nd": {"coordination": 6.7, "bond_A": 2.361, "bader_charge_e": 2.19}, "Hf": {"coordination": 6.2, "bond_A": 2.104, "bader_charge_e": 2.71}, "O": {"coordination": 3.1, "bond_A": 2.101, "bader_charge_e": -1.36}}, "mean_anion_shifts_from_fluorite_A": {"tetragonal_along_a": 0.358, "polar_along_c": 0.612, "antipolar_along_c": 0.613}, "mean_stress_in_the_plane_GPa": -6.1}, "gap_eV": {"r²SCAN+rVV10": 3.82, "HSE06": 4.86}}}}, "easiest_uniform_route": {"r²SCAN+rVV10": "with the layers changing roles", "r²SCAN": "with the layers changing roles or by the tetragonal structure (within 2 meV)", "PBEsol": "with the layers changing roles or by the tetragonal structure (within 2 meV)", "LDA": "with the layers changing roles", "HSE06": "with the layers changing roles or by the tetragonal structure (within 2 meV)"}, "lowest_free_path_found": {"search": "PET-MAD relaxed 14 paths, towards 3 reversed states. The one that was kept, by its r²SCAN+rVV10 top, began as the route across the cation planes, taken by single rows of oxygen. It has 9 high summits in PET-MAD, of which r²SCAN+rVV10 refined 1.", "barrier_meV_per_formula_unit": {"r²SCAN+rVV10": 32.8, "r²SCAN": 33.1, "PBEsol": 29.9, "LDA": 31.9, "HSE06": 31.9}, "PET-MAD": {"deepest_well_on_the_way_under_both_polar_states_meV_per_formula_unit": 3}, "r²SCAN+rVV10": {"barrier_eV_per_cell": 1.05, "barrier_over_the_lowest_uniform_one": 0.51, "rows_of_oxygen_at_the_top": {"under a fifth of the way": 4, "on their way": 4, "over four fifths of the way": 0}}, "top": {"r²SCAN+rVV10": {"a_b_c_A": [5.18, 5.047, 5.118], "angles_deg": [87.3, 88.2, 88.5], "volume_per_cation_site_A3": 33.38, "by_element": {"Nd": {"coordination": 6.6, "bond_A": 2.356, "bader_charge_e": 2.2}, "Hf": {"coordination": 6.6, "bond_A": 2.117, "bader_charge_e": 2.72}, "O": {"coordination": 3.3, "bond_A": 2.12, "bader_charge_e": -1.36}}, "mean_anion_shifts_from_fluorite_A": {"tetragonal_along_a": 0.343, "polar_along_c": 0.426, "antipolar_along_c": 0.43}, "mean_stress_in_the_plane_GPa": -4.4}, "gap_eV": {"r²SCAN+rVV10": 3.92, "HSE06": 5.01}}}, "changes": {"from": "HfO2 with Nd on 6.25% of the cation sites and compensating vacancies on 1.56% of the O sites, as a (111) film at 0% biaxial strain", "the barrier to uniform reversal by the tetragonal structure, in meV per formula unit": {"r²SCAN+rVV10": 0.4, "r²SCAN": 0.4, "PBEsol": 0.2, "LDA": -0.8, "HSE06": -3.5, "methods_agree_on_the_sign": "too close to tell"}, "the barrier to uniform reversal with the layers changing roles, in meV per formula unit": {"r²SCAN+rVV10": -3.7, "r²SCAN": -1.9, "PBEsol": -3.1, "HSE06": -6.1, "methods_agree_on_the_sign": "too close to tell"}, "the barrier to uniform reversal across the cation planes, in meV per formula unit": {"r²SCAN+rVV10": -12.9, "r²SCAN": -10.1, "PBEsol": -10.4, "LDA": -13.3, "HSE06": -10.3, "methods_agree_on_the_sign": "yes"}, "the barrier on the lowest free path found, in meV per formula unit": {"methods_agree_on_the_sign": "yes"}, "the polarisation that reverses by the tetragonal structure, in μC/cm²": {"r²SCAN+rVV10": 1.5, "r²SCAN": 1.7, "PBEsol": 1.3, "LDA": 0.8, "methods_agree_on_the_sign": "yes"}, "the polarisation that reverses across the cation planes, in μC/cm²": {"r²SCAN+rVV10": -1.2, "r²SCAN": -1.0, "PBEsol": -0.8, "LDA": -0.7, "methods_agree_on_the_sign": "yes"}}, "r²SCAN+rVV10_structure_at_the_top_with_the_layers_changing_roles": {"cell_A": [[10.415, 0.222, 0.164], [0.109, 10.102, 0.164], [0.109, 0.222, 10.125]], "fractional_positions": {"Nd": "0.0008 0.9960 0.0247; 0.2435 0.4997 0.2709", "Hf": "0.0063 0.9962 0.5241; 0.9831 0.2557 0.2763; 0.9929 0.2586 0.7745; 0.0033 0.5010 0.0216; 0.0101 0.4895 0.5262; 0.9835 0.7509 0.2737; 0.9926 0.7513 0.7685; 0.2395 0.9981 0.2847; 0.2459 0.9966 0.7720; 0.2408 0.2334 0.0046; 0.2639 0.2571 0.5292; 0.2444 0.5046 0.7795; 0.2603 0.7630 0.0333; 0.2614 0.7570 0.5300; 0.5024 0.0084 0.0234; 0.5092 0.9932 0.5297; 0.4998 0.2429 0.2771; 0.4929 0.2581 0.7767; 0.5085 0.5163 0.0086; 0.5056 0.4944 0.5239; 0.4933 0.7572 0.2757; 0.4890 0.7558 0.7717; 0.7438 0.0041 0.2785; 0.7486 0.0018 0.7786; 0.7524 0.2559 0.0230; 0.7607 0.2587 0.5322; 0.7379 0.5048 0.2773; 0.7519 0.5078 0.7744; 0.7538 0.7583 0.0251; 0.7609 0.7584 0.5290", "O": "0.1602 0.1088 0.1324; 0.0773 0.1048 0.3680; 0.1667 0.1061 0.6168; 0.1140 0.1311 0.8743; 0.1000 0.3602 0.1434; 0.1325 0.3536 0.4095; 0.1121 0.3682 0.6544; 0.1426 0.3754 0.8978; 0.1512 0.6114 0.1034; 0.0806 0.6138 0.3829; 0.1606 0.6136 0.6281; 0.0861 0.6087 0.8682; 0.1166 0.8529 0.1612; 0.1450 0.8691 0.4079; 0.1067 0.8705 0.6514; 0.1506 0.8625 0.8911; 0.4004 0.1767 0.1219; 0.3347 0.1426 0.3768; 0.4159 0.1406 0.6338; 0.3539 0.1251 0.8796; 0.4009 0.3776 0.3971; 0.3572 0.3866 0.6505; 0.3903 0.3805 0.9131; 0.4037 0.6388 0.1330; 0.3422 0.6520 0.3858; 0.4117 0.6373 0.6353; 0.3470 0.6345 0.8851; 0.3567 0.8984 0.1474; 0.3975 0.8910 0.4003; 0.3594 0.8837 0.6488; 0.3976 0.8811 0.9013; 0.6437 0.1281 0.1398; 0.5884 0.1033 0.3823; 0.6632 0.1104 0.6283; 0.6017 0.1344 0.8886; 0.5696 0.3855 0.1486; 0.6466 0.3613 0.3941; 0.6073 0.3646 0.6460; 0.6436 0.3871 0.8966; 0.6509 0.6233 0.1310; 0.5825 0.6075 0.3767; 0.6596 0.6102 0.6252; 0.6038 0.6360 0.8811; 0.5997 0.8803 0.1499; 0.6442 0.8634 0.3990; 0.6104 0.8659 0.6530; 0.6410 0.8893 0.9059; 0.8873 0.1469 0.1427; 0.8321 0.1409 0.3868; 0.9169 0.1450 0.6306; 0.8456 0.1381 0.8809; 0.8377 0.3896 0.1446; 0.8906 0.3909 0.3992; 0.8590 0.3867 0.6505; 0.8945 0.3795 0.9002; 0.9046 0.6400 0.1298; 0.8270 0.6460 0.3749; 0.9088 0.6389 0.6284; 0.8434 0.6323 0.8850; 0.8436 0.8773 0.1549; 0.8951 0.8857 0.3992; 0.8560 0.8895 0.6444; 0.8851 0.8718 0.8891"}}, "run_times": ["tighter r²SCAN+rVV10 relaxations of the phases in our DFT code, 5 runs (95 atoms): 78 to 375 s each on 8 vCPUs (AMD EPYC 9755, Intel Xeon).", "one route's r²SCAN+rVV10 relaxations and elastic bands in our DFT code, with starts and steps from PET-MAD, 4 runs (95 atoms): 1,079 to 2,063 s each on 8 vCPUs (AMD EPYC 9755).", "a search for paths with PET-MAD, and its r²SCAN+rVV10 saddles in our DFT code, 2 runs (95 atoms): 1,990 to 3,337 s each on 16 vCPUs (AMD EPYC 9755, Intel Xeon 6975P-C).", "r²SCAN+rVV10 single points in our DFT code, with a search for lower electronic states and Bader charges (95 atoms): 2,174 s on 8 vCPUs (AMD EPYC 9755).", "the phases, bands and saddle relaxed again in r²SCAN, in our DFT code, with steps from PET-MAD (95 atoms): 3,025 s on 8 vCPUs (AMD EPYC 9755).", "tighter r²SCAN relaxations of the phases in our DFT code (95 atoms): 386 s on 8 vCPUs (AMD EPYC 9755).", "r²SCAN single points in our DFT code, with a search for lower electronic states (95 atoms): 1,236 s on 8 vCPUs (AMD EPYC 9755).", "the phases, bands and saddle relaxed again in PBEsol, in our DFT code, with steps from PET-MAD (95 atoms): 2,470 s on 8 vCPUs (AMD EPYC 9755).", "tighter PBEsol relaxations of the phases in our DFT code (95 atoms): 294 s on 8 vCPUs (AMD EPYC 9755).", "PBEsol single points in our DFT code, with a search for lower electronic states (95 atoms): 587 s on 8 vCPUs (AMD EPYC 9755).", "the phases, bands and saddle relaxed again in LDA, in our DFT code, with steps from PET-MAD (95 atoms): 2,319 s on 8 vCPUs (AMD EPYC 9755).", "tighter LDA relaxations of the phases in our DFT code (95 atoms): 221 s on 8 vCPUs (AMD EPYC 9755).", "LDA single points in our DFT code, with a search for lower electronic states (95 atoms): 708 s on 8 vCPUs (AMD EPYC 9755).", "HSE06 single points in our DFT code, with a search for lower electronic states (95 atoms): 74 s on one H100.", "r²SCAN+rVV10 single points in our DFT code, with a search for lower electronic states and Berry phases (95 atoms): 3,929 s on 8 vCPUs (AMD EPYC 9755).", "r²SCAN single points in our DFT code, with a search for lower electronic states and Berry phases (95 atoms): 3,090 s on 8 vCPUs (AMD EPYC 9755).", "PBEsol single points in our DFT code, with a search for lower electronic states and Berry phases (95 atoms): 2,021 s on 8 vCPUs (AMD EPYC 9755).", "LDA single points in our DFT code, with a search for lower electronic states and Berry phases (95 atoms): 2,127 s on 8 vCPUs (AMD EPYC 9755)."]}